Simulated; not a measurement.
{"formula": "Y2CuZnAs2O2", "space_group": "P-4m2", "property": "lattice thermal conductivity", "of": {"temperature_K": 300}, "method": {"name": "the phonons' Boltzmann equation with three-phonon, four-phonon and isotope scattering but none by electrons, and wave-like tunnelling between branches, on forces from r²SCAN", "program": "The DFT code, phono3py 4.13 and FourPhonon 1.3, with our own scripts for the force constants", "known_error": "In our test on six metals, against the lattice's part in published calculations that have the electrons' scattering, three came within 15% and three were about 2 to 4 times too high, and four carbides and nitrides that we checked for their high values were 4 to 9 times too high."}, "notes": ["The crystal is taken as perfectly ordered, and any mixing of its elements on one kind of site, as in a solid solution, would usually lower the conductivity, and greatly if their masses differ widely.", "The conductivity is a mean over directions, for the perfect lattice as it is at 0 K, whether or not that survives to this temperature.", "The force constants were fitted to the forces in 140 randomly displaced supercells, without the long-range forces of Born charges, which need a gap.", "In r²SCAN the crystal has no gap, or one of under 0.1 eV. Heat that electrons carry, which is most of a good metal's, is left out, and so is their scattering of phonons. In our test, InAs, InSb and black phosphorus, whose calculated gaps are under 0.1 eV, came within 13% of their measured conductivities. Cu, TiC and θ-TaN came within 15% of the lattice's part in published calculations that have that scattering, but W was 4 times as high. Al was about 2 to 3.5 times as high as published even without it. TiN, HfN, TaC and NbC, which were checked for their high values, were 4 to 9 times as high as published lattice parts.", "The strongest bonds set the cubic forces' share, which says little of a loosely held atom.", "The carriers' medians are weighted by the heat that each mode carries, and that of the free path needn't be the product of the other two. These medians follow whichever modes still carry the heat, so more scattering can raise them.", "The carriers' speed along a direction is only its part that way, and the figures that name no direction are of the mean.", "Branches are counted from the lowest at each wavevector.", "The phonons' mesh has 1,575 wavevectors, and a listed mode's share of the heat is that of all its equivalent wavevectors together. The modes nearest Γ also stand for the longer waves that the mesh misses, so their shares, and those of the lowest frequencies, depend on the mesh.", "Tunnelling between branches is in the conductivity, and is left out of the shares of the heat and of the medians.", "The heat capacity and the diffusivity too are the vibrations' alone.", "The supercells' electrons are smeared by 0.2 eV, which weakens any anomaly that comes from the Fermi surface.", "Wavevectors q are in the reciprocal axes of the conventional cell."], "values": {"conductivity_W_per_m_K": 4.2, "conductivity_by_axis_W_per_m_K": {"a": 5.6, "b": 5.6, "c": 1.4}, "isotopically_pure_conductivity_W_per_m_K": 4.2, "conductivity_in_100_nm_grains_W_per_m_K": 3.3, "conductivity_by_axis_within_one_100_nm_grain_W_per_m_K": {"a": 4.6, "b": 4.6, "c": 0.71}, "frequency_below_which_heat_is_carried_in_100_nm_grains_cm-1": {"50%": 101, "90%": 460}, "percent_of_heat_by_the_lowest_three_branches_in_100_nm_grains": 31, "lattice_thermal_diffusivity_mm2_per_s": 1.9, "isochoric_heat_capacity_MJ_per_m3_K": 2.19, "heat_carriers": {"median_free_path_nm": 8.1, "median_speed_km_per_s": 2.5, "median_lifetime_ps": 4.1, "percent_of_heat_capacity_that_carries_half_the_heat": 4.8}, "heat_carriers_along_the_best_direction": {"median_speed_km_per_s": 2.0, "median_lifetime_ps": 3.4, "percent_of_heat_capacity_that_carries_half_the_heat": 3.6}, "heat_carriers_along_the_worst_direction": {"median_speed_km_per_s": 2.0, "median_lifetime_ps": 30, "percent_of_heat_capacity_that_carries_half_the_heat": 0.05}, "frequency_below_which_heat_is_carried_cm-1": {"50%": 82, "90%": 446}, "percent_of_heat_by_frequency_cm-1": {"0 to 50": 34, "50 to 100": 26, "100 to 150": 9, "150 to 200": 4, "200 to 250": 2, "250 to 300": 0, "300 to 350": 0, "350 to 400": 7, "400 to 450": 9, "450 to 500": 6, "over 500": 4}, "percent_of_heat_by_branch": {"1": 10, "2": 13, "3": 20, "4": 7, "5": 7, "6": 5, "7 to 24": 38}, "modes_that_carry_the_most_heat": [{"branch": 3, "at": "q = (1/15, 0, 0)", "equivalent_wavevectors": 4, "frequency_cm-1": 30, "speed_km_per_s": 4.8, "lifetime_ps": 64, "percent_of_heat": 5.5}, {"branch": 3, "at": "q = (0, 0, 1/7)", "equivalent_wavevectors": 2, "frequency_cm-1": 22, "speed_km_per_s": 4.0, "lifetime_ps": 130, "percent_of_heat": 3.4}, {"branch": 2, "at": "q = (1/15, 1/15, 0)", "equivalent_wavevectors": 4, "frequency_cm-1": 22, "speed_km_per_s": 2.7, "lifetime_ps": 120, "percent_of_heat": 2.8}, {"branch": 1, "at": "q = (1/15, 0, 1/7)", "equivalent_wavevectors": 8, "frequency_cm-1": 18, "speed_km_per_s": 2.2, "lifetime_ps": 91, "percent_of_heat": 2.6}, {"branch": 3, "at": "q = (1/15, 0, 1/7)", "equivalent_wavevectors": 8, "frequency_cm-1": 36, "speed_km_per_s": 4.4, "lifetime_ps": 20, "percent_of_heat": 2.3}, {"branch": 2, "at": "q = (1/15, 1/15, 1/7)", "equivalent_wavevectors": 8, "frequency_cm-1": 25, "speed_km_per_s": 2.5, "lifetime_ps": 36, "percent_of_heat": 1.2}, {"branch": 2, "at": "q = (1/15, 0, 1/7)", "equivalent_wavevectors": 8, "frequency_cm-1": 21, "speed_km_per_s": 2.6, "lifetime_ps": 29, "percent_of_heat": 1.2}, {"branch": 2, "at": "q = (1/15, 0, 0)", "equivalent_wavevectors": 4, "frequency_cm-1": 17, "speed_km_per_s": 2.8, "lifetime_ps": 39, "percent_of_heat": 1.1}], "heat_capacity_weighted_anharmonic_linewidth_percent_of_frequency": 3.3, "cubic_forces_at_classical_thermal_displacements_percent_of_harmonic": 18, "four_phonon_percent_of_heat_carrying_phonons_scattering": 10, "tunnelling_percent_of_conductivity": 3}, "structure": {"cell": {"a": 3.86, "c": 9.029}, "sites": [["Y", "2g", 0, 0.5, 0.3766], ["Cu", "1a", 0, 0, 0], ["Zn", "1b", 0.5, 0.5, 0], ["As", "2g", 0, 0.5, 0.8238], ["O", "1c", 0.5, 0.5, 0.5], ["O", "1d", 0, 0, 0.5]], "relaxed_in": "r²SCAN", "starting_structure": "a calculated one from the Open Quantum Materials Database"}, "ground_state": {"method": "r²SCAN", "program": "dft", "energy_above_hull_meV_per_atom": 13, "magnetic_order": "none"}, "notes_on_the_results": {"notes": ["The conductivity would be 12% higher without four-phonon scattering, and 5% lower in the relaxation-time approximation.", "Our own correction for the longest sound waves, which phono3py's mesh samples poorly, gives 8% of the conductivity.", "The grains' walls are taken to scatter every phonon. The conductivity in grains includes 0.13 W/(m K) of tunnelling, which was calculated again with the walls' scattering added to the modes' widths. The values by axis within one grain include tunnelling.", "Tunnelling isn't calculated again for the mean values without four-phonon scattering and with one isotope of each element, but is held at 0.13 W/(m K).", "By the fitted force constants, the lowest optical mode at Γ is 58 cm⁻¹, moving the atoms mostly perpendicular to c, with 49% of its kinetic energy on Y, 17% on Cu, 14% on As and 13% on Zn; and the lowest mode of the waves that double the cell, at Z, is 39 cm⁻¹, moving the atoms mostly perpendicular to c, with 81% of its kinetic energy on Y and 13% on O. Under 40 cm⁻¹ the fit can be off by tens of cm⁻¹, and can hide a weak instability. A mode can be low because its atoms are heavy, so these shares needn't show which atom is held most loosely.", "A separate calculation of its harmonic spectrum, by frozen waves, found no imaginary mode at its own wavevectors."]}, "run_times": {"this_property": ["Drawing of randomly displaced supercells: 2 s on 4 vCPUs (AMD EPYC).", "r²SCAN single point, 144 runs: from 10 s (24 atoms, 45 k-points) to 56 s (40 atoms, 4×4×4 k-mesh) on 16 vCPUs, summing to 52 min.", "phono3py and FourPhonon, phonon Boltzmann transport with three-phonon scattering and randomly sampled four-phonon processes, after a fit of force constants to given forces (8 atoms, 1,575 three-phonon q-points): 4.7 min on 16 vCPUs (AMD EPYC).", "Together these used 15 vCPU-hours."]}}